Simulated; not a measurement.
{"formula": "Ba2MgSb2", "space_group": "Cmc2_1", "property": "relaxed structure and formation energy", "method": {"name": "r²SCAN+rVV10", "program": "dft", "known_error": "On compounds with a large volume per atom in our tests, it missed measured formation enthalpies by 0.06 eV per atom and volumes by 1.7% on average. Its competing phases and elements may have used one too. Put on one zero, their energies agreed within 0.13 meV per atom in nine of ten, but about one magnetic run in fifty ended in another state."}, "notes": ["A learned potential took the relaxation's first steps, and DFT finished it. No distortion of lower symmetry was looked for, except any that an order of spins or orbitals brings, so the crystal may be unstable against one.", "The values with spin–orbit coupling rest on a further run, with no atom moved. All the others leave it out.", "The hull is built from a list of measured and predicted phases of these elements, in the same method. Most of those were relaxed by a learned potential and then loosely by DFT, which in a few left the potential's cell as it was.", "A label such as Ba1 counts that element's sites, in the structure's order.", "The formation energy is relative to bcc Ba, hcp Mg and rhombohedral Sb.", "Without spin–orbit coupling, a narrow gap in r²SCAN+rVV10 of a compound of Sb, Te, Hg or Tl can be too wide as well as too narrow.", "With spin–orbit coupling a gap in r²SCAN+rVV10 is usually too narrow, so it needn't be nearer the real one than the gap without."], "values": {"formation_energy_eV_per_atom": -1.159, "energy_above_hull_meV_per_atom": 5, "cohesive_energy_eV_per_atom": 3.53, "band_gap_eV": 0.98, "gap_is_direct": false, "least_direct_gap_eV": 1.25, "density_g_per_cm3": 4.73, "volume_Å3_per_atom": 38.1, "magnetic_order": "none", "formation_energy_with_spin_orbit_eV_per_atom": -1.161, "band_gap_with_spin_orbit_eV": 0.84, "least_direct_gap_with_spin_orbit_eV": 1.08, "dimensions_of_bonding": 3, "is_polar": true, "nearest_neighbours_Å": {"Mg–Sb": 2.89, "Ba–Sb": 3.39}, "neighbours": {"Ba1": "5 Sb (1 at 3.39, 2 at 3.48 and 2 at 3.54 Å), 4 Mg (2 at 3.60 and 2 at 4.02 Å) and 1 Ba at 4.16 Å [1 more Sb at 4.16 Å]", "Ba2": "5 Sb (1 at 3.43, 2 at 3.50 and 2 at 3.61 Å), 1 Mg at 4.02 Å and 1 Ba at 4.16 Å", "Mg": "4 Sb (2 at 2.89, 1 at 3.02 and 1 at 3.08 Å) and 5 Ba (2 at 3.60 and 3 at 4.02 Å)", "Sb1": "2 Mg at 2.89 Å (116° apart) and 4 Ba (1 at 3.39, 1 at 3.43 and 2 at 3.50 Å) [1 more Ba at 4.16 Å]", "Sb2": "2 Mg at 3.02 and 3.08 Å (126° apart) and 6 Ba (2 at 3.48, 2 at 3.54 and 2 at 3.61 Å)"}, "lowest_mixture_of_other_formulas": [{"formula": "Ba3Sb2", "space_group": "Pnma", "share_of_atoms": 0.5, "formation_energy_eV_per_atom": -1.299, "structure_is_from": "our own calculations"}, {"formula": "BaMg2Sb2", "space_group": "P-3m1", "share_of_atoms": 0.5, "formation_energy_eV_per_atom": -0.958, "structure_is_from": "the Materials Project"}], "energy_above_that_mixture_meV_per_atom": -30}, "structure": {"cell": {"a": 4.901, "b": 18.34, "c": 8.477}, "sites": [["Ba", "4a", 0, 0.0351, 0], ["Ba", "4a", 0, 0.2049, 0.3244], ["Mg", "4a", 0, 0.408, 0.1448], ["Sb", "4a", 0, 0.1673, 0.7211], ["Sb", "4a", 0, 0.4393, 0.7956]], "relaxed_in": "r²SCAN+rVV10", "before_relaxation": {"source": "a calculated one from the Open Quantum Materials Database", "space_group": "Cmc2_1", "cell": {"a": 4.925, "b": 18.487, "c": 8.604}, "sites": [["Ba", "4a", 0, 0.0349, 0], ["Ba", "4a", 0, 0.2055, 0.3312], ["Mg", "4a", 0, 0.4085, 0.146], ["Sb", "4a", 0, 0.1672, 0.723], ["Sb", "4a", 0, 0.4387, 0.7966]]}}, "notes_on_the_results": {"notes": ["The crystal lies 5 meV per atom above another structure of this formula, one built by analogy with a form of Ba₂ZnSb₂, in space group Ibam. That structure has a formation energy of −1.164 eV per atom and 37.4 Å³ per atom, and is listed with 10 atoms in its primitive cell. On its own mesh of k-points, that structure's gap is 0.9 eV in r²SCAN+rVV10 (a full calculation, which looks between those k-points, may find it up to 1 eV narrower, or closed).", "No moments survive from a start with parallel spins.", "The band gap is indirect, from Γ to the zone-boundary point k = (0, 1, 0). The least direct gap lies at a point near k = (0.02, 0.94, 0). Here k is in the reciprocal axes of the conventional cell."]}, "run_times": {"relaxation_and_ground_state": ["The learned potential PET-MAD, first guess at the structure, which DFT may not use (10 atoms): 14 s on 4 vCPUs (Intel Xeon).", "r²SCAN+rVV10 single point, 2 runs (10 atoms): 15 s (45 k-points) and 26 s (24 k-points, spin-polarised) on 4 vCPUs (AMD EPYC).", "r²SCAN+rVV10 relaxation, 2 runs (10 atoms): 15 s (48 k-points, 6 steps) and 16 s (144 k-points, 2 steps) on 16 vCPUs (AMD EPYC).", "r²SCAN+rVV10 single point with band energies (10 atoms, 60 k-points, bands at 102 k-points): 23 s on 16 vCPUs (AMD EPYC).", "r²SCAN+rVV10 single point with band energies, 5 runs (10 atoms, 60 k-points): from 23 s (bands at 7 k-points) to 32 s (bands at 15 k-points) on 4 vCPUs (AMD EPYC), summing to 2.2 min.", "r²SCAN+rVV10+SOC single point with band energies, 2 runs (10 atoms, 45 k-points): 23 s (bands at 12 k-points) and 50 s (with a search for the band edges over many further k-points) on 16 vCPUs (AMD EPYC).", "Together these used 46 vCPU-minutes."]}}